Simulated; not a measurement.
{"stack_from_the_bottom_up": "Ru(0001) | Al3Ta(112)", "subject": "The electrical resistance and the adhesion of a clean, sharp join of two conductors, as at the floor of a via in a chip's wiring.", "series": ["Sharp joins with Ru(0001) (what changes is the other conductor, and with it the match of the lattices)", "Sharp joins with Al3Ta(112) (what changes is the other conductor, and with it the match of the lattices)"], "method": {"structure": "Plane-wave PAW r²SCAN in our DFT code, at 0 K, with a smooth cutoff centred on 450 eV and no spin–orbit coupling. The slab has 125 atoms and 82 Å², with vacuum beyond it and a dipole correction. Its crystals share one plane lattice, at which each bulk was relaxed along the normal. Each lead's outer planes keep that bulk's spacing, and the upper ones move as one block. The rest was relaxed with 10 k-points in the plane and 0.2 eV of Gaussian smearing, without spin.", "search": "The learned potentials PET-MAD-XS and PET-MAD proposed forms, in 360 relaxations and short anneals. Those varied each crystal's translation and twin, and the number of each lead's atoms at its face (by whole formula units), which come from or go to its bulk. 2 of 2 independent searches ended within 0.01 J/m² of PET-MAD's lowest. r²SCAN relaxed 2 forms, and the lowest that kept both leads' crystals whole is given. The faces, their terminations and orientation, and the repeat were chosen, and not searched. The interfaces were kept sharp, so mixing and reaction weren't tried.", "resistance": "Landauer transmission at zero bias between two semi-infinite perfect crystals, from plane-wave PAW DFT in our DFT code, in r²SCAN, PBEsol, LAK (the meta-GGA of Lebeda, Aschebrock and Kümmel) and PBEsol+SOC (with spin–orbit coupling), all on one structure. The junction's potential comes from a slab of 250 atoms, with about 15 Å or more of each crystal, k-points that span 57 Å or more, Fermi–Dirac occupations at 300 K and no search for lower electronic states. Each crystal's potential comes from a bulk run of its own. The plane waves fade out smoothly around 450 eV in r²SCAN, 360 eV in PBEsol, 570 eV in LAK and 360 eV in PBEsol+SOC. The conductance per area, G, is averaged over the electrons' energies at 300 K, with the atoms at rest, and is summed over 58 inequivalent k-points in r²SCAN, on a fixed mesh of 14×8. With G₁ and G₂ the perfect crystals' ballistic conductances, the specific resistance is 1/G − (1/G₁ + 1/G₂)/2, a formula that takes the arriving electrons' directions to be randomised. 1 fΩ m² is 10⁻¹⁵ Ω m².", "adhesion": "The work of adhesion parts two materials. A bare lead is left with a perfect, pure face, for which any atoms come from or go to its bulk. Each half keeps the stack's plane lattice, and was shaken and relaxed by r²SCAN, with no search for reconstructions. The energies are single points with 22 k-points and 0.15 eV of smearing, extrapolated to none, each with a search for lower electronic states, which tries other magnetic orders in r²SCAN only. PBEsol and RPBE use r²SCAN's structures, scaled evenly to their own mean volume of the two leads."}, "checks_and_errors": {"resistance": "This method missed its lab check. On sharp joins of 27 pairs of elemental metals, the main method differed from the resistances measured in cold, mostly sputtered multilayers by a factor of 1.8 on average, with 16 too high, and several off by over threefold. A magnet counted by a quarter of the sum of its two spins' resistances. Without the 4 pairs that mix most in those samples the mean factor was 1.6. Where two pairs' measurements differ by over 75%, it ordered them rightly 83% of the time. Through a layer of h-BN it was many orders of magnitude under the one measurement, whose transferred sheet may not have been in clean contact. We found no usable measurement for a conducting liner, a residue or a compound's join. As a second code, SIESTA with TBtrans repeated 88 of our smaller junctions in PBEsol, on the same structures and by the same formula. Of those, 53 had a liner or residue, and 81 were drawn at random. It gave no result on 2 more. It hadn't finished 2 more. Our DFT code's whole resistance differed from SIESTA's by a median 1.9%, and by at most 17%.", "adhesion": "Works of adhesion missed our lab check, on 12 similar pairs, nearly all with Cu. Clean cells at 0 K differed from the measurements, most of which were made hot, by 99% of their size on average (10 too high).", "our_tests_of_these_stacks": "In 12 stacks, longer leads with refined k-points moved the resistance by under 4%, but by 9% through graphene. In eight, denser k-points moved the work by under 1%. Relaxing 4 Å more of each lead moved the work by up to 3%, and the resistance by up to 4% in six joins and by 5, 9 and 21% through three crystalline films. In 12 joins drawn at random, a search of twice the effort from another seed found a form over 0.01 J/m² lower once, by 0.02 J/m². Another orientation can change both values far more. ", "limits": "A real join is often rough, mixed or contaminated. A small repeat has no widely spaced misfit dislocations, and fixes the crystals' orientation and strain."}, "layers_in_r²SCAN": {"lower Ru": {"crystal": "hcp", "surface_cells": 13, "principal_strains_in_the_plane_percent": [1.8, -1.9], "strain_along_the_normal_percent": 0.0}, "upper Al3Ta": {"crystal": "D022", "surface_cells": 3, "principal_strains_in_the_plane_percent": [2.0, -1.8], "strain_along_the_normal_percent": 0.0, "least_angle_between_its_closest_rows_and_those_of_the_crystal_below_deg": 21}, "atoms_added_to_the_lower_and_the_upper_lead's_perfect_face": [0, 0]}, "resistance": {"by_method": {"r²SCAN": {"specific_resistance_fOhm_m2": 6.87, "conductance_per_fOhm_m2": 0.08886, "perfect_crystal's_ballistic_conductance_per_fOhm_m2": {"lower Ru": 1.69, "upper Al3Ta": 0.122}, "percent_of_channels_reflected": {"lower Ru": 94.8, "upper Al3Ta": 27.4}, "percent_that_must_reflect_for_want_of_a_channel_at_the_same_wavevector_of_this_cell": {"lower Ru": 93.0, "upper Al3Ta": 1.0}, "change_in_the_resistance_on_every_other_k_point_percent": 5.0}, "PBEsol": {"specific_resistance_fOhm_m2": 6.56, "conductance_per_fOhm_m2": 0.0943, "perfect_crystal's_ballistic_conductance_per_fOhm_m2": {"lower Ru": 1.68, "upper Al3Ta": 0.133}, "percent_of_channels_reflected": {"lower Ru": 94.4, "upper Al3Ta": 29.3}, "percent_that_must_reflect_for_want_of_a_channel_at_the_same_wavevector_of_this_cell": {"lower Ru": 92.0, "upper Al3Ta": 0.0}, "program's_estimate_of_the_k_sum's_error_in_the_conductance_percent": 0.8}, "LAK": {"specific_resistance_fOhm_m2": 6.67, "conductance_per_fOhm_m2": 0.09318, "perfect_crystal's_ballistic_conductance_per_fOhm_m2": {"lower Ru": 1.7, "upper Al3Ta": 0.133}, "percent_of_channels_reflected": {"lower Ru": 94.5, "upper Al3Ta": 29.7}, "percent_that_must_reflect_for_want_of_a_channel_at_the_same_wavevector_of_this_cell": {"lower Ru": 92.0, "upper Al3Ta": 0.0}, "change_in_the_resistance_on_every_other_k_point_percent": 3.6}, "PBEsol+SOC": {"specific_resistance_fOhm_m2": 8.77, "conductance_per_fOhm_m2": 0.07209, "perfect_crystal's_ballistic_conductance_per_fOhm_m2": {"lower Ru": 1.66, "upper Al3Ta": 0.104}, "percent_of_channels_reflected": {"lower Ru": 95.6, "upper Al3Ta": 30.9}, "percent_that_must_reflect_for_want_of_a_channel_at_the_same_wavevector_of_this_cell": {"lower Ru": 94.0, "upper Al3Ta": 0.0}, "program's_estimate_of_the_k_sum's_error_in_the_conductance_percent": 0.9}}, "range_across_methods_as_percent_of_their_mean": 30.7, "what_it_adds_to_a_via_of_10_by_10_nm_in_r²SCAN_ohm": 68.7, "specific_resistance_if_the_join_scattered_every_electron_at_random_from_r²SCAN's_leads_fOhm_m2": 4.38}, "adhesion": {"lower Ru | upper Al3Ta": {"work_of_adhesion_J_m2": {"r²SCAN": 4.13, "PBEsol": 4.35, "RPBE": 3.52}, "work_functions_of_the_parted_faces_in_r²SCAN_eV": {"lower half": 4.97, "upper half": 4.37}}}, "with_copper_for_comparison": {"Cu(111) | Ru(0001)": {"specific_resistance_fOhm_m2": {"r²SCAN": 1.05, "PBEsol": 1.06, "LAK": 1.04}, "work_of_adhesion_J_m2": {"r²SCAN": 3.33, "PBEsol": 3.56, "RPBE": 2.57}}, "Cu(111) | Al3Ta(112)": {"specific_resistance_fOhm_m2": {"r²SCAN": 6.24, "PBEsol": 5.88, "LAK": 6.04, "PBEsol+SOC": 7.74}, "work_of_adhesion_J_m2": {"r²SCAN": 2.91, "PBEsol": 3.08, "RPBE": 2.29}}}, "bonds_and_charges_in_r²SCAN": {"lower Ru | upper Al3Ta": {"spacing_of_the_two_first_layers_A": 2.25, "their_ranges_of_heights_A": [0.29, 0.23], "pairs_of_the_two_materials": {"Ru-Al": {"shortest_A": 2.46, "within_3.19_A": {"per_nm2": 31.6, "mean_A": 2.73}}, "Ru-Ta": {"shortest_A": 2.47, "within_3.48_A": {"per_nm2": 13.4, "mean_A": 3.02}}}, "atoms_at_the_interface": {"lower Ru": {"Ru": {"atoms": 13, "mean_bader_charge_e": -0.54}}, "upper Al3Ta": {"Ta": {"atoms": 3, "mean_bader_charge_e": -0.59}, "Al": {"atoms": 9, "mean_bader_charge_e": 0.94}}}}, "the leads' deeper relaxed planes": {"lower Ru": {"Ru": {"atoms": 26, "mean_bader_charge_e": 0.01}}, "upper Al3Ta": {"Ta": {"atoms": 6, "mean_bader_charge_e": -1.21}, "Al": {"atoms": 18, "mean_bader_charge_e": 0.4}}}, "net_bader_charge_e_per_nm2": {"lower Ru": -8.2, "upper Al3Ta": 8.2}}, "notes": ["In r²SCAN, PBEsol, LAK and PBEsol+SOC: a crystal has few channels. "], "structure": {"about": "The relaxed slab. Its first 26 atoms and its next 24 are perfect crystal, which the lower and the upper lead continue.", "cell_A": [[7.2805, 0.0, 0.0], [2.7259, 11.2937, 0.0], [0.0, 0.0, 33.0]], "atoms_A": [["Ru", -0.007, -0.002, 8.632], ["Ru", 6.783, 2.604, 8.632], ["Ru", 6.292, 5.211, 8.632], ["Ru", 5.801, 7.817, 8.632], ["Ru", 5.31, 10.423, 8.632], ["Ru", 2.093, 1.736, 8.632], ["Ru", 1.602, 4.342, 8.632], ["Ru", 8.391, 6.948, 8.632], ["Ru", 7.9, 9.554, 8.632], ["Ru", 4.683, 0.867, 8.632], ["Ru", 4.192, 3.473, 8.632], ["Ru", 3.701, 6.079, 8.632], ["Ru", 3.21, 8.686, 8.632], ["Ru", 3.76, 10.137, 6.5], ["Ru", 0.543, 1.45, 6.5], ["Ru", 7.332, 4.056, 6.5], ["Ru", 6.841, 6.662, 6.5], ["Ru", 6.35, 9.268, 6.5], ["Ru", 3.133, 0.581, 6.5], ["Ru", 2.642, 3.187, 6.5], ["Ru", 2.151, 5.793, 6.5], ["Ru", 8.941, 8.4, 6.5], ["Ru", 8.45, 11.006, 6.5], ["Ru", 5.233, 2.318, 6.5], ["Ru", 4.742, 4.925, 6.5], ["Ru", 4.251, 7.531, 6.5], ["Ta", 5.691, 11.275, 24.157], ["Ta", 6.301, 3.746, 24.157], ["Ta", 2.356, 7.511, 24.157], ["Al", 0.993, 1.864, 24.157], ["Al", 4.328, 5.628, 24.157], ["Al", 7.664, 9.393, 24.157], ["Al", 1.671, 4.684, 24.16], ["Al", 5.007, 8.449, 24.16], ["Al", 5.616, 0.92, 24.16], ["Al", 3.649, 2.808, 24.155], ["Al", 6.985, 6.572, 24.155], ["Al", 3.04, 10.337, 24.155], ["Ta", 7.317, 0.766, 26.443], ["Ta", 3.372, 4.53, 26.443], ["Ta", 6.708, 8.295, 26.443], ["Al", 5.345, 2.648, 26.443], ["Al", 8.68, 6.412, 26.443], ["Al", 4.735, 10.177, 26.443], ["Al", 6.024, 5.468, 26.446], ["Al", 9.359, 9.233, 26.446], ["Al", 2.688, 1.704, 26.446], ["Al", 8.002, 3.592, 26.441], ["Al", 4.057, 7.356, 26.441], ["Al", 7.392, 11.121, 26.441], ["Ru", 3.76, 10.178, 15.001], ["Ru", 0.571, 1.469, 14.812], ["Ru", 7.283, 4.051, 15.052], ["Ru", 6.91, 6.75, 14.981], ["Ru", 6.278, 9.267, 15.02], ["Ru", 3.142, 0.655, 15.106], ["Ru", 2.661, 3.242, 15.032], ["Ru", 2.18, 5.752, 14.982], ["Ru", 8.951, 8.409, 15.032], ["Ru", 8.517, 10.981, 15.028], ["Ru", 5.277, 2.279, 14.999], ["Ru", 4.82, 4.904, 15.038], ["Ru", 4.214, 7.494, 14.989], ["Ru", 9.993, 11.279, 12.86], ["Ru", 6.765, 2.627, 12.855], ["Ru", 6.323, 5.232, 12.877], ["Ru", 5.786, 7.825, 12.915], ["Ru", 5.313, 10.449, 12.884], ["Ru", 2.138, 1.753, 12.878], ["Ru", 1.59, 4.343, 12.898], ["Ru", 8.416, 6.96, 12.9], ["Ru", 7.884, 9.558, 12.915], ["Ru", 4.681, 0.852, 12.926], ["Ru", 4.208, 3.477, 12.925], ["Ru", 3.717, 6.063, 12.893], ["Ru", 3.229, 8.688, 12.912], ["Ru", 3.769, 10.132, 10.769], ["Ru", 0.55, 1.456, 10.761], ["Ru", 7.334, 4.067, 10.762], ["Ru", 6.848, 6.673, 10.767], ["Ru", 6.35, 9.272, 10.773], ["Ru", 3.146, 0.588, 10.765], ["Ru", 2.652, 3.201, 10.767], ["Ru", 2.16, 5.796, 10.773], ["Ru", 8.944, 8.408, 10.779], ["Ru", 8.442, 11.008, 10.762], ["Ru", 5.223, 2.315, 10.766], ["Ru", 4.753, 4.926, 10.778], ["Ru", 4.248, 7.533, 10.765], ["Ta", 7.196, 8.812, 17.338], ["Ta", 0.448, 1.316, 17.275], ["Ta", 3.775, 5.149, 17.329], ["Al", 5.18, 10.661, 17.139], ["Al", 5.842, 3.367, 17.192], ["Al", 1.854, 6.993, 17.148], ["Al", 3.162, 2.28, 17.288], ["Al", 6.443, 6.033, 17.294], ["Al", 2.476, 9.847, 17.222], ["Al", 5.049, 0.485, 17.255], ["Al", 1.244, 4.196, 17.219], ["Al", 4.576, 8.001, 17.365], ["Ta", 4.236, 9.699, 19.559], ["Ta", 4.847, 2.175, 19.535], ["Ta", 8.191, 5.917, 19.555], ["Al", 6.795, 0.26, 19.549], ["Al", 2.862, 4.026, 19.58], ["Al", 6.208, 7.781, 19.595], ["Al", 7.502, 3.105, 19.545], ["Al", 3.545, 6.872, 19.585], ["Al", 6.887, 10.616, 19.56], ["Al", 2.195, 1.204, 19.549], ["Al", 5.523, 4.99, 19.58], ["Al", 8.873, 8.745, 19.574], ["Ta", 8.603, 10.481, 21.856], ["Ta", 1.929, 2.942, 21.849], ["Ta", 5.268, 6.712, 21.868], ["Al", 3.908, 1.066, 21.854], ["Al", 7.241, 4.826, 21.862], ["Al", 3.295, 8.6, 21.864], ["Al", 4.58, 3.888, 21.868], ["Al", 7.92, 7.654, 21.867], ["Al", 1.242, 0.131, 21.859], ["Al", 6.564, 2.007, 21.848], ["Al", 2.617, 5.77, 21.861], ["Al", 5.955, 9.54, 21.862]]}, "run_times": ["r²SCAN relaxation of a bulk crystal, in our DFT code (2 atoms): 7 s on 8 vCPUs (AMD EPYC).", "r²SCAN relaxation of a bulk crystal, in our DFT code (4 atoms): 18 s on 16 vCPUs (AMD EPYC).", "r²SCAN relaxation of the bulk crystals on their common plane lattice, in our DFT code (4 atoms): 113 s on 16 vCPUs (Intel Xeon).", "search for the stack's forms with the learned potentials PET-MAD-XS and PET-MAD, 2 runs (125 atoms): 461 to 631 s each on 16 vCPUs (AMD EPYC, Intel Xeon).", "r²SCAN relaxation of the stack, in our DFT code, 2 runs (125 atoms): 455 to 582 s each on 16 vCPUs (AMD EPYC, AMD EPYC 9R45).", "r²SCAN single point, in our DFT code (125 atoms): 65 s on one H100.", "r²SCAN relaxation of one of the parted halves, in our DFT code, 2 runs (60 to 65 atoms): 80 to 103 s each on 16 vCPUs (Intel Xeon).", "r²SCAN single point, in our DFT code, 2 runs (60 to 65 atoms): 803 to 1,836 s each on 16 vCPUs (Intel Xeon).", "PBEsol relaxation of a bulk crystal, in our DFT code (2 atoms): 10 s on 8 vCPUs (AMD EPYC).", "PBEsol relaxation of a bulk crystal, in our DFT code (4 atoms): 34 s on 16 vCPUs (Intel Xeon).", "PBEsol single point, in our DFT code, 2 runs (60 to 65 atoms): 215 to 571 s each on 16 vCPUs (AMD EPYC, Intel Xeon).", "RPBE relaxation of a bulk crystal, in our DFT code (2 atoms): 7 s on 8 vCPUs (AMD EPYC).", "RPBE relaxation of a bulk crystal, in our DFT code (4 atoms): 23 s on 16 vCPUs (AMD EPYC).", "RPBE single point, in our DFT code, 2 runs (60 to 65 atoms): 236 to 717 s each on 16 vCPUs (AMD EPYC, Intel Xeon).", "PBEsol single point, in our DFT code (125 atoms): 30 s on one H100.", "RPBE single point, in our DFT code (125 atoms): 34 s on one H100.", "r²SCAN transmission in our DFT code (250 atoms): 158 s on one H100.", "PBEsol transmission in our DFT code, 2 runs (250 atoms): 125 to 775 s each on one H100.", "LAK transmission in our DFT code (250 atoms): 206 s on one H100.", "PBEsol+SOC transmission in our DFT code, 2 runs (250 atoms): 1,505 to 6,775 s each on one H100."]}